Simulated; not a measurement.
{"formula": "SrFe2O4", "space_group": "P2_1/m", "property": "lattice thermal conductivity", "of": {"temperature_K": 600}, "method": {"name": "the phonons' Boltzmann equation with three-phonon, four-phonon and isotope scattering but none by spins, and wave-like tunnelling between branches, on forces from r²SCAN+U", "program": "The DFT code, phono3py 4.13 and FourPhonon 1.3, with our own scripts for the force constants", "known_error": "In our test of r²SCAN near 300 K on 7 crystals with such strongly damped phonons, it was typically a factor of 1.4 from the measured value, and mostly too low. None of those was a metal or a magnet, or held hydrogen."}, "notes": ["The crystal is taken as perfectly ordered, and any mixing of its elements on one kind of site, as in a solid solution, would usually lower the conductivity, and greatly if their masses differ widely.", "The conductivity is a mean over directions, for the perfect lattice as it is at 0 K, whether or not that survives to this temperature.", "The force constants were fitted to the forces in 50 randomly displaced supercells, with Born charges found by perturbation theory with PBEsol+U, on the crystal as relaxed in that, with a U of 3.5 eV on Fe.", "The strongest bonds set the cubic forces' share, which says little of a loosely held atom.", "The carriers' medians are weighted by the heat that each mode carries, and that of the free path needn't be the product of the other two. These medians follow whichever modes still carry the heat, so more scattering can raise them.", "Branches are counted from the lowest at each wavevector.", "The phonons' mesh has 539 wavevectors, and a listed mode's share of the heat is that of all its equivalent wavevectors together. The modes nearest Γ also stand for the longer waves that the mesh misses, so their shares, and those of the lowest frequencies, depend on the mesh.", "Tunnelling between branches is in the conductivity, and is left out of the shares of the heat and of the medians.", "An element's sites are numbered in the order in which the structure lists them.", "The heat capacity and the diffusivity too are the vibrations' alone.", "Wavevectors q are in the reciprocal axes of the conventional cell.", "The remaining notes are on the crystal's structure and ground state.", "In our tests on oxides, the gap in r²SCAN with a U missed measured ones by 0.5 eV on average, and was about as often too wide as too narrow.", "r²SCAN+U can choose the wrong magnetic order, or give one to a crystal that really has none."], "caution": "Some of these results are doubtful; see the notes after them.", "structure": {"cell": {"a": 5.912, "b": 4.011, "c": 7.548, "beta": 101.4}, "sites": [["Sr", "2e", 0.2292, 0.25, 0.4235], ["Fe", "2e", 0.3448, 0.25, 0.8668], ["Fe", "2e", 0.8429, 0.25, 0.8906], ["O", "2e", 0.0403, 0.25, 0.6948], ["O", "2e", 0.1454, 0.25, 0.0741], ["O", "2e", 0.5568, 0.25, 0.6919], ["O", "2e", 0.6402, 0.25, 0.0734]], "relaxed_in": "r²SCAN+U (U = 2.5 eV on Fe)", "starting_structure": "a calculated one from the Open Quantum Materials Database"}, "values": {"conductivity_W_per_m_K": 3.7, "conductivity_by_axis_W_per_m_K": {"a": 4.2, "b": 3.9, "c": 2.9}, "isotopically_pure_conductivity_W_per_m_K": 3.7, "conductivity_in_100_nm_grains_W_per_m_K": 2.9, "conductivity_by_axis_within_one_100_nm_grain_W_per_m_K": {"a": 3.5, "b": 3.2, "c": 2.0}, "frequency_below_which_heat_is_carried_in_100_nm_grains_cm-1": {"50%": 83, "90%": 245}, "percent_of_heat_by_the_lowest_three_branches_in_100_nm_grains": 65, "lattice_thermal_diffusivity_mm2_per_s": 1.2, "isochoric_heat_capacity_MJ_per_m3_K": 3.12, "heat_carriers": {"median_free_path_nm": 18, "median_speed_km_per_s": 3.2, "median_lifetime_ps": 5.1, "percent_of_heat_capacity_that_carries_half_the_heat": 0.61}, "frequency_below_which_heat_is_carried_cm-1": {"50%": 66, "90%": 216}, "percent_of_heat_by_frequency_cm-1": {"0 to 50": 33, "50 to 100": 36, "100 to 150": 13, "150 to 200": 5, "200 to 250": 5, "250 to 300": 2, "300 to 350": 1, "over 350": 4}, "percent_of_heat_by_branch": {"1": 27, "2": 28, "3": 18, "4": 4, "5": 3, "6": 1, "7 to 42": 19}, "modes_that_carry_the_most_heat": [{"branch": 1, "at": "q = (0, 0, 1/7)", "equivalent_wavevectors": 2, "frequency_cm-1": 19, "speed_km_per_s": 2.9, "lifetime_ps": 120, "percent_of_heat": 4.1}, {"branch": 3, "at": "q = (0, 0, 1/7)", "equivalent_wavevectors": 2, "frequency_cm-1": 44, "speed_km_per_s": 6.7, "lifetime_ps": 19, "percent_of_heat": 3.6}, {"branch": 3, "at": "q = (0, 1/11, 1/7)", "equivalent_wavevectors": 4, "frequency_cm-1": 63, "speed_km_per_s": 6.1, "lifetime_ps": 8.6, "percent_of_heat": 2.8}, {"branch": 1, "at": "q = (0, 1/11, 0)", "equivalent_wavevectors": 2, "frequency_cm-1": 23, "speed_km_per_s": 3.3, "lifetime_ps": 46, "percent_of_heat": 2.8}, {"branch": 2, "at": "q = (1/7, 0, 0)", "equivalent_wavevectors": 2, "frequency_cm-1": 31, "speed_km_per_s": 3.7, "lifetime_ps": 34, "percent_of_heat": 2.6}, {"branch": 2, "at": "q = (0, 1/11, 0)", "equivalent_wavevectors": 2, "frequency_cm-1": 29, "speed_km_per_s": 3.7, "lifetime_ps": 35, "percent_of_heat": 2.6}, {"branch": 3, "at": "q = (1/7, 0, 0)", "equivalent_wavevectors": 2, "frequency_cm-1": 61, "speed_km_per_s": 6.6, "lifetime_ps": 7.9, "percent_of_heat": 2.0}, {"branch": 1, "at": "q = (1/7, 0, −1/7)", "equivalent_wavevectors": 2, "frequency_cm-1": 31, "speed_km_per_s": 3.4, "lifetime_ps": 27, "percent_of_heat": 1.6}], "heat_capacity_weighted_anharmonic_linewidth_percent_of_frequency": 5.4, "cubic_forces_at_classical_thermal_displacements_percent_of_harmonic": 21, "four_phonon_percent_of_heat_carrying_phonons_scattering": 9, "tunnelling_percent_of_conductivity": 16}, "ground_state": {"method": "r²SCAN+U", "program": "dft", "energy_above_hull_meV_per_atom": 20, "magnetic_order": "antiferromagnetic"}, "notes_on_the_results": {"notes": ["The forces are those of the antiferromagnetic state that was calculated, at 0 K. Its spins then have less symmetry than the crystal, so the fit averages the force constants over their domains, and misses the harmonic forces by 2.3%. Heat that the spins carry is left out, and so is their scattering of phonons. That scattering would lower the lattice's part, above all where the spins are disordered. In our test at 300 K, MnF₂, MnO and MnTe, and NiO and Fe₂O₃ with a U, came out at 0.7 to 1.4 times their measured conductivities, but Cr₂O₃ at 3.4 times.", "The conductivity would be 8% higher without four-phonon scattering, and unchanged in the relaxation-time approximation.", "Our own correction for the longest sound waves, which phono3py's mesh samples poorly, gives 13% of the conductivity.", "The grains' walls are taken to scatter every phonon. The conductivity in grains includes 0.58 W/(m K) of tunnelling, which was calculated again with the walls' scattering added to the modes' widths. The values by axis within one grain include tunnelling.", "Tunnelling isn't calculated again for the mean values without four-phonon scattering and with one isotope of each element, but is held at 0.58 W/(m K).", "By the fitted force constants, the lowest optical mode at Γ is 94 cm⁻¹, moving the atoms mostly along a, with 63% of its kinetic energy on Sr and 31% on Fe (19% on Fe2 and 12% on Fe1); and the lowest mode of the waves that double the cell, at q = (0, 0, 1/2), is 51 cm⁻¹, moving the atoms mostly along b, with 56% of its kinetic energy on Fe (33% on Fe1 and 23% on Fe2), 27% on O and 18% on Sr. A mode can be low because its atoms are heavy, so these shares needn't show which atom is held most loosely.", "At 600 K its phonons are strongly damped. Heat then also shifts their frequencies, which is left out, and can change the value by a third or more.", "A separate calculation of its harmonic spectrum, by frozen waves, found no imaginary mode at its own wavevectors.", "The remaining notes are on the crystal's structure and ground state.", "Another structure of this formula, a measured one (COD 1526519) in space group P2_1/c, lies 18 meV per atom below the crystal."]}, "run_times": {"this_property": ["Drawing of randomly displaced supercells: 3 s on 4 vCPUs (Intel Xeon).", "r²SCAN+U single point, 54 runs (spin-polarised): from 19 s (84 atoms, 2×2×2 k-mesh) to 3.0 min (140 atoms, 9 k-points) on 16 vCPUs, summing to 58 min.", "PBEsol+U single point, 2 runs (28 atoms, spin-polarised): 5 s (36 k-points) and 15 s (140 k-points) on 16 vCPUs (AMD EPYC).", "PBEsol+U relaxation (28 atoms, 36 k-points, spin-polarised, 6 steps): 21 s on 16 vCPUs (Intel Xeon).", "PBEsol+U single point with band energies, 3 runs (28 atoms, 140 k-points, spin-polarised): from 19 s (bands at 30 k-points) to 67 s (bands at 45 k-points) on 16 vCPUs, summing to 2.2 min.", "PBEsol+U DFPT permittivity and Born charges with their ground state (28 atoms, 80 k-points, further k-points of its own for the field's response, spin-polarised): 4.5 min on 16 vCPUs (Intel Xeon).", "phono3py and FourPhonon, phonon Boltzmann transport with three-phonon scattering and randomly sampled four-phonon processes, after a fit of force constants to given forces (14 atoms, 539 three-phonon q-points): 4.5 min on 16 vCPUs (AMD EPYC).", "Together these used 19 vCPU-hours."]}}